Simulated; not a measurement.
{"formula": "Ag2ZnAlF7", "space_group": "Imma", "property": "Seebeck coefficient against doping and temperature", "of": {"carriers": "holes"}, "method": {"name": "Boltzmann equation at a constant relaxation time, on HSE06's bands with spin–orbit coupling, as our own script fitted them to its levels and r²SCAN's", "program": "The DFT code and BoltzTraP2 26.3.1"}, "notes": ["BoltzTraP2 interpolated the bands from 89 k-points that symmetry leaves distinct, and misses further points near the edges by about 1 meV.", "Each mass is that of one parabolic band with as many holes and the same conductivity or Seebeck coefficient.", "The values without an axis are for grains of all orientations side by side.", "While one sign of carrier conducts, the coefficient depends on how the relaxation time changes with energy, and not on its length. The second set of values has scattering in proportion to the density of states, which in doped crystals missed measurements by more, nearly always falling short, and sometimes had the wrong sign.", "Doping only moves the Fermi level in the static crystal's bands, which is crude at 10²¹ per cm³. Phonon drag and polarons are left out, and whether the crystal can be so doped or so heated isn't calculated.", "The remaining notes are on the crystal's structure and ground state.", "r²SCAN puts Cu's and Ag's filled d levels too high, so such a compound's gap is typically 1 to 2 eV too narrow, and can close."], "caution": "Some of these results are doubtful; see the notes after them.", "values": {"net_doping_per_cm3": [1e+18, 1e+19, 1e+20, 1e+21], "seebeck_coefficient_microvolt_per_K": {"300 K": [803, 604, 406, 208], "600 K": [838, 639, 441, 240], "900 K": [852, 653, 455, 254]}, "seebeck_coefficient_with_scattering_by_density_of_states_microvolt_per_K": {"300 K": [801, 603, 405, 216], "600 K": [858, 659, 461, 262], "900 K": [867, 668, 470, 269]}, "seebeck_coefficient_by_axis_microvolt_per_K": {"a": {"300 K": [826, 628, 430, 235], "600 K": [855, 656, 458, 257], "900 K": [863, 665, 466, 265]}, "b": {"300 K": [783, 584, 385, 184], "600 K": [816, 617, 419, 217], "900 K": [836, 638, 439, 238]}, "c": {"300 K": [831, 633, 435, 242], "600 K": [860, 662, 463, 262], "900 K": [862, 663, 464, 262]}}, "conductivity_over_relaxation_time_1e18_per_ohm_m_s": {"300 K": [0.00095, 0.0095, 0.094, 0.85], "600 K": [0.00059, 0.0059, 0.059, 0.56], "900 K": [0.00045, 0.0045, 0.045, 0.43]}, "conductivity_over_relaxation_time_by_axis_1e18_per_ohm_m_s": {"a": {"300 K": [0.0011, 0.011, 0.11, 1.0], "600 K": [0.00081, 0.0081, 0.081, 0.78], "900 K": [0.00065, 0.0065, 0.065, 0.63]}, "b": {"300 K": [0.0016, 0.015, 0.15, 1.4], "600 K": [0.00081, 0.0081, 0.08, 0.74], "900 K": [0.00056, 0.0056, 0.056, 0.52]}, "c": {"300 K": [0.00021, 0.0021, 0.021, 0.2], "600 K": [0.00017, 0.0017, 0.016, 0.16], "900 K": [0.00014, 0.0014, 0.013, 0.13]}}, "fermi_level_below_the_valence_band_top_eV": {"300 K": [-0.2, -0.14, -0.08, -0.02], "600 K": [-0.44, -0.32, -0.2, -0.08], "900 K": [-0.69, -0.51, -0.33, -0.14]}, "conductivity_mass_in_electron_masses": {"300 K": [30, 30, 30, 33], "600 K": [47, 47, 48, 50], "900 K": [63, 63, 63, 66]}, "seebeck_mass_in_electron_masses": {"300 K": [11, 11, 11, 10], "600 K": [7.2, 7.2, 7.1, 6.7], "900 K": [5.3, 5.3, 5.3, 5.0]}, "highest_power_factor_over_relaxation_time_1e10_W_per_m_K2_s": {"300 K": 3.7, "600 K": 3.2, "900 K": 2.8}, "doping_at_that_power_factor_per_cm3": {"300 K": 1e+21, "600 K": 1e+21, "900 K": 1e+21}, "seebeck_coefficient_at_that_power_factor_microvolt_per_K": {"300 K": 208, "600 K": 240, "900 K": 254}, "gap_of_these_bands_eV": 3.8}, "structure": {"cell": {"a": 7.204, "b": 10.119, "c": 7.611}, "sites": [["Ag", "4a", 0, 0, 0], ["Ag", "4c", 0.25, 0.25, 0.25], ["Zn", "4d", 0.25, 0.25, 0.75], ["Al", "4b", 0, 0, 0.5], ["F", "4e", 0, 0.25, 0.8639], ["F", "8h", 0, 0.0868, 0.2893], ["F", "16j", 0.1801, 0.1105, 0.5718]], "relaxed_in": "r²SCAN", "starting_structure": "a calculated one from the Materials Cloud three-dimensional crystals database, as copied in the data set Massive Atomic Diversity"}, "ground_state": {"method": "r²SCAN", "program": "dft", "energy_above_hull_meV_per_atom": 1, "magnetic_order": "none"}, "notes_on_the_results": {"notes": ["The holes are so heavy that they may hop rather than move in bands, which the calculation assumes.", "The bands are r²SCAN's, corrected by a fit to HSE06's own levels at 36 k-points. Near the edges the fit misses a point that is left out of it by about 1 meV, on average.", "The bands have a gap of 3.80 eV, against a gap of 2.20 eV in r²SCAN with spin–orbit coupling.", "Within 0.3 eV of their top, the valence bands have maxima at the zone-boundary point k = (0.5, 0, 0.5) (one valley), at the zone-boundary point k = (0.5, 0.5, 0) (one valley, 0.05 eV lower) and at Γ (one valley, 0.29 eV lower). Here k is in the reciprocal axes of the conventional cell. Valleys with a barrier of under 15 meV between them count as one.", "The highest power factor is sought among the dopings of 10¹⁷ to 10²¹ per cm³ that give the coefficient the carriers' own sign, and leave the Fermi level within 0.5 eV of the gap. At 300, 600 and 900 K it is still rising at one of those limits."], "on_the_method": {"known_error": "In our only tests with gaps over 1 eV in r²SCAN, on three oxides and TiCoSb, whose gaps reach 2.2 eV, it fell short of all 14 measured coefficients, typically by a third."}}, "run_times": {"this_property": ["r²SCAN+SOC single point with band energies, 5 runs (22 atoms, 45 k-points): from 17 s (bands at 4 k-points) to 44 s (bands at 71 k-points) on 16 vCPUs (AMD EPYC), summing to 2.2 min.", "Gaussian-process model of a hybrid's correction to the bands, 3 runs: 1 s each on 4 vCPUs (AMD EPYC), summing to 3 s.", "HSE06+SOC single point with band energies, 4 runs (22 atoms, 16 k-points, light settings): from 93 s to 2.4 min (both of those: bands at 6 k-points) on 32 vCPUs (AMD EPYC), summing to 7.7 min.", "BoltzTraP2, band interpolation and Boltzmann transport (22 atoms, 17 bands, 89 irreducible k-points): 6 s on 4 vCPUs (AMD EPYC).", "BoltzTraP2, band interpolation and search for valleys (22 atoms, 17 bands, 89 irreducible k-points): 2 s on 4 vCPUs (AMD EPYC).", "Together these used 4.7 vCPU-hours."]}}